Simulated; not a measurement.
{"formula": "K3TaO4", "space_group": "I-42m", "property": "effective masses", "method": {"name": "r²SCAN without spin–orbit coupling or phonons, as the bare bands' conductivity masses, averaged over each edge's carriers at 300 K", "program": "The DFT code and BoltzTraP2 26.3.1", "known_error": "We have no test on bands as narrow as its holes', whose masses depend strongly on the functional, and whose real carriers often hop as small polarons, while in our tests the electrons' masses of 12 semiconductors were 8% off HSE06's."}, "notes": ["A carrier's mass is the harmonic mean over directions.", "The distance to the next band is the least at one k-point, among the states within 0.1 eV of the edge.", "Coordinates of k are in the reciprocal axes of the conventional cell.", "The remaining notes are on the crystal's structure and ground state.", "In a wide-gap oxide of Ti, V, Nb, Ta, Mo or W, the gap in r²SCAN is typically 0 to 15% below the measured edge of absorption, by our tests."], "caution": "The crystal's structure or ground state is in some doubt; see the notes after the results.", "values": {"electron_mass_mₑ": 0.6, "electron_masses_by_direction_mₑ": {"in the ab plane": 0.61, "along c": 0.58}, "electron_density_of_states_mass_mₑ": 0.6, "effective_density_of_conduction_states_at_300_K_per_cm3": 1.2e+19, "conduction_bottom_at": "Γ", "distance_to_the_next_conduction_band_eV": 2.28, "hole_mass_mₑ": 11, "hole_masses_by_direction_mₑ": {"in the ab plane": 20, "along c": 6.0}, "hole_density_of_states_mass_mₑ": 12, "effective_density_of_valence_states_at_300_K_per_cm3": 1e+21, "valence_top_at": "zone-boundary point k = (0, 0, 1)", "distance_to_the_next_valence_band_eV": 0.0}, "structure": {"cell": {"a": 5.686, "c": 10.727}, "sites": [["K", "2a", 0, 0, 0], ["K", "4d", 0, 0.5, 0.25], ["Ta", "2b", 0, 0, 0.5], ["O", "8i", 0.1894, 0.1894, 0.4005]], "relaxed_in": "r²SCAN", "starting_structure": "a calculated one from the Open Quantum Materials Database"}, "ground_state": {"method": "r²SCAN", "program": "dft", "energy_above_hull_meV_per_atom": 49, "magnetic_order": "none"}, "notes_on_the_results": {"notes": ["The remaining notes are on the crystal's structure and ground state.", "The crystal lies 49 meV per atom above another structure of this formula, one built by analogy with a form of K₃BiO₄, in space group P-1."]}, "run_times": {"this_property": ["r²SCAN single point with band energies, 3 runs (8 atoms, 75 k-points): from 9 s (bands at 38 k-points) to 21 s (bands at 50 k-points) on 4 vCPUs (Intel Xeon), summing to 48 s.", "r²SCAN single point with band energies, 2 runs (8 atoms, 75 k-points, bands at 320 k-points): 14 to 20 s each on 16 vCPUs (Intel Xeon).", "BoltzTraP2, band interpolation and Boltzmann transport (8 atoms, 6 bands, 186 irreducible k-points): 7 s on 4 vCPUs (AMD EPYC).", "Together these used 13 vCPU-minutes."]}}